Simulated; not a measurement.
{"formula": "HgI2", "space_group": "P4_2/nmc", "property": "band gap under pressure", "method": {"name": "r²SCAN+rVV10, from cells of slightly less and more volume with the shape and atoms relaxed, at 0 K", "program": "dft", "known_error": "In our tests of r²SCAN on nine mostly stiff crystals without moments, the gap's dE/d ln V was on average 1.0 eV from the measured one and its dE/dP 7 meV per GPa, though a soft crystal's error per GPa can be many times that."}, "notes": ["Its molecules, chains or layers are only weakly bound to one another, so the modulus, and any slope per GPa, is rough.", "The slopes leave out spin–orbit coupling, which can change them.", "The remaining notes are on the crystal's structure and ground state.", "The gap of a halide in r²SCAN+rVV10 is typically 25 to 35% too narrow, by our tests.", "With spin–orbit coupling a gap in r²SCAN+rVV10 is usually too narrow, so it needn't be nearer the real one than the gap without."], "structure": {"origin_choice": 2, "cell": {"a": 4.4, "c": 12.466}, "sites": [["Hg", "2a", 0.75, 0.25, 0.75], ["I", "4d", 0.25, 0.25, 0.1085]], "relaxed_in": "r²SCAN+rVV10", "starting_structure": "a measured one from the Crystallography Open Database"}, "values": {"gap_slope_with_pressure_meV_per_GPa": -71.9, "gap_slope_with_log_volume_eV": 1.07, "least_direct_gap_slope_with_log_volume_eV": 1.07, "hydrostatic_bulk_modulus_GPa": 14.9}, "measured": ["Measured: bulk modulus 15.08 GPa (tetragonal, 293 K, adiabatic, Hill average of single-crystal elastic constants, ultrasonic pulse).", "Measured: bulk modulus 14.83 GPa (tetragonal, 293 K, isothermal, Hill average from single-crystal constants, ultrasonic pulse)."], "ground_state": {"method": "r²SCAN+rVV10", "program": "dft", "energy_above_hull_meV_per_atom": 0, "band_gap_eV": 1.46, "band_gap_with_spin_orbit_eV": 1.17, "magnetic_order": "none"}, "notes_on_the_results": {"notes": ["With 2% less and more volume (steps of 0.02 in ln V), and the shape and atoms relaxed, the pressure changes by +0.33 and −0.27 GPa, which is a bulk modulus of 14.9 GPa. Each 1% of volume changes a by 0.20% and c by 0.61%.", "The r²SCAN+rVV10 gap changes by −21 meV when squeezed and by +22 meV when stretched, so dE/d ln V is 1.07 eV and dE/dP is −71.9 meV per GPa.", "The gap stays direct, so the least direct gap has nearly the same slope."]}, "run_times": {"this_property": ["r²SCAN+rVV10 relaxation in a fixed cell, 7 runs (6 atoms, 144 k-points): from 12 s (1 step) to 16 s (2 steps) on 4 vCPUs (AMD EPYC), summing to 98 s.", "r²SCAN+rVV10 single point with band energies, 3 runs (6 atoms, 36 k-points, bands at 30 k-points): 9 to 11 s each on 4 vCPUs (AMD EPYC), summing to 29 s.", "Together these used 8.5 vCPU-minutes."]}}